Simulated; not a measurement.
{"formula": "K2FeCl5·H2O", "space_group": "Pnma", "property": "electronic permittivity and Born charges", "method": {"name": "HSE06 perturbation theory, with the ions held, on the structure from r²SCAN+U (U = 2.5 eV on Fe), in its magnetic order", "program": "dft", "known_error": "In our tests of HSE06 on 15 magnetic insulators, beside four in which it gave no value or didn't finish, the electronic permittivity was typically 6% from the measured one, and no crystal's mean error was much over 10%, except in two compounds of Eu, whose values were 20 and 51% too high, but no tested crystal was molecular or hydrogen-bonded."}, "notes": ["The indices and the reflectance, at normal incidence, hold well below the gap and above the vibrations, and the polarisability is by Clausius and Mossotti's relation. A single permittivity is a mean over directions, and the single index and the reflectance follow from the mean electronic permittivity. The principal indices are listed lowest first, and the birefringence is their spread.", "Tensors have x along a and y in the plane of a and b, and a Born tensor is that of the atom at its site's listed position, with a row for each direction of the field. An element's sites are numbered in the structure's order.", "The structure's stability wasn't tested in HSE06.", "The remaining notes are on the crystal's structure and ground state.", "In our tests on five chlorides and bromides, the gap in r²SCAN with a U was up to 1.5 eV too narrow.", "r²SCAN+U can choose the wrong magnetic order, or give one to a crystal that really has none."], "values": {"electronic_permittivity": 2.82, "refractive_index": 1.68, "principal_refractive_indices": [1.647, 1.675, 1.717], "birefringence": 0.07, "reflectance_below_the_gap": 0.064, "electronic_polarisability_Å3_per_formula_unit": 21.2, "electronic_permittivity_tensor": [[2.71, 0, 0], [0, 2.95, 0], [0, 0, 2.8]], "born_charges_e": [{"site": "K", "mean": 1.21, "tensor": [[1.22, 0.1, 0.06], [0.04, 1.22, 0.09], [0.07, 0.11, 1.2]]}, {"site": "Fe", "mean": 3.15, "tensor": [[3.0, 0, 0.15], [0, 3.34, 0], [0.04, 0, 3.1]]}, {"site": "O", "mean": -1.38, "tensor": [[-1.47, 0, -0.52], [0, -1.51, 0], [-0.49, 0, -1.15]]}, {"site": "H", "mean": 0.71, "tensor": [[0.51, -0.36, 0.17], [-0.35, 1.04, -0.52], [0.15, -0.46, 0.56]]}, {"site": "Cl1", "mean": -1.05, "tensor": [[-1.3, 0, 0.37], [0, -0.83, 0], [0.42, 0, -1.03]]}, {"site": "Cl2", "mean": -1.11, "tensor": [[-0.96, 0, -0.41], [0, -0.84, 0], [-0.37, 0, -1.54]]}, {"site": "Cl3", "mean": -1.1, "tensor": [[-1.16, 0, -0.44], [0, -0.87, 0], [-0.4, 0, -1.28]]}, {"site": "Cl4", "mean": -1.17, "tensor": [[-0.79, -0.21, -0.07], [-0.25, -1.91, -0.23], [-0.1, -0.2, -0.81]]}]}, "measured": ["Measured: refractive index 1.75 (erythrosiderite, at 589 nm).", "Measured: refractive index 1.75 (erythrosiderite, at 589 nm, single tabulated value)."], "structure": {"cell": {"a": 13.613, "b": 9.428, "c": 7.325}, "sites": [["K", "8d", 0.1497, 0.0022, 0.1304], ["Fe", "4c", 0.3906, 0.25, 0.1947], ["O", "4c", 0.0167, 0.25, 0.4608], ["H", "8d", 0.0371, 0.1664, 0.5301], ["Cl", "4c", 0.2495, 0.25, 0.3797], ["Cl", "4c", 0.2923, 0.25, 0.9232], ["Cl", "4c", 0.4924, 0.25, 0.4654], ["Cl", "8d", 0.1008, 0.4973, 0.6912]], "relaxed_in": "r²SCAN+U (U = 2.5 eV on Fe)", "starting_structure": "a measured one from the Crystallography Open Database"}, "ground_state": {"method": "r²SCAN+U", "program": "dft", "energy_above_hull_meV_per_atom": 0, "magnetic_order": "antiferromagnetic"}, "run_times": {"this_property": ["HSE06 single point (44 atoms, 8 k-points, spin-polarised): 2.4 min on 16 vCPUs (Intel Xeon).", "HSE06 DFPT permittivity and Born charges with their ground state (44 atoms, 8 k-points, further k-points of its own for the field's response, spin-polarised): 50 min on 32 vCPUs (Intel Xeon).", "Together these used 27 vCPU-hours."]}}